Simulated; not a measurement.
{"formula": "MgCdSn2P4", "space_group": "I-4", "property": "piezoelectric response", "method": {"name": "r²SCAN+rVV10, from the Berry phases and stresses of strained cells, the Born charges and the vibrations at Γ, at 0 K, with the response to a field in r²SCAN", "program": "dft", "known_error": "In our tests of r²SCAN on three crystals like wurtzite, d₃₃ was 2 to 20% from the measured one, and a soft crystal's coefficients, or those whose electrons' and atoms' parts largely cancel, can be much further off."}, "notes": ["The coefficients are the independent ones of one domain, in Voigt's notation, with x along a and y in the plane of a and b. e is for a held strain, and d for a free crystal.", "The values leave out spin–orbit coupling.", "The remaining notes are on the crystal's structure and ground state.", "The gap in r²SCAN+rVV10 is typically 20 to 30% too narrow, by our tests."], "caution": "Some of these results are doubtful; see the notes after them.", "structure": {"cell": {"a": 5.9, "c": 11.491}, "sites": [["Mg", "2a", 0, 0, 0], ["Cd", "2c", 0, 0.5, 0.25], ["Sn", "2b", 0, 0, 0.5], ["Sn", "2d", 0, 0.5, 0.75], ["P", "8g", 0.2447, 0.2529, 0.6236]], "relaxed_in": "r²SCAN+rVV10", "starting_structure": "a calculated one from the Open Quantum Materials Database"}, "values": {"largest_longitudinal_e_C_per_m2": 0.14, "largest_longitudinal_d_pC_per_N": 1.8, "largest_shear_d_pC_per_N": 3.2, "size_of_hydrostatic_d_pC_per_N": 0.0, "largest_longitudinal_g_mV_m_per_N": 17.2, "largest_thickness_coupling_k2_percent": 0.2, "largest_shear_thickness_coupling_k2_percent": 0.4, "largest_clamped_film_e31f_C_per_m2": 0.13, "largest_harvesting_figure_GPa": 0.2, "e_C_per_m2": {"e14": 0.13, "e15": 0.02, "e31": 0.03, "e36": 0.11}, "d_pC_per_N": {"d14": 3.1, "d15": 0.5, "d31": 0.7, "d36": 2.7}, "elastic_constants_GPa": {"C11": 91.9, "C12": 52.5, "C13": 54.1, "C33": 88.9, "C44": 41.4, "C66": 39.4, "C16": -0.5}}, "ground_state": {"method": "r²SCAN+rVV10", "program": "dft", "energy_above_hull_meV_per_atom": 0, "magnetic_order": "none"}, "notes_on_the_results": {"notes": ["The longitudinal e is largest in size along (x, y, z) = (0.63, 0.52, 0.58), at +0.14 C/m². Of that, −0.70 comes from the electrons with the atoms held, and +0.84 from the atoms' shifts.", "A plate's most nearly longitudinal thickness vibration has a coupling k² of up to 0.2%, with the plate's normal along (x, y, z) = (0.64, 0.51, 0.57). Along it, the static permittivity with the cell held is 11.7, and the stiffness against stretching is 120 GPa. A shear thickness vibration's k² is up to 0.4%, with the normal along (x, y, z) = (0.76, 0.65, 0.00).", "In a film that its substrate holds in the plane, the transverse coefficient e₃₁,f, which is the charge on its faces for a stretch in the plane, is up to 0.13 C/m² in size, with the film's normal along (x, y, z) = (0.04, 1.00, 0.08). The harvesting figure e₃₁,f²/ε is up to 0.2 GPa, with the normal along (x, y, z) = (0.04, 1.00, 0.08), where the film's relative permittivity is 11.6.", "In size, the largest longitudinal d is 1.8 pC/N, along (x, y, z) = (0.65, 0.50, 0.58). The largest voltage coefficient g of a plate with electrodes on its faces, which is d over the free crystal's permittivity, both along its normal, is 17.2 mV m/N, along (x, y, z) = (0.65, 0.50, 0.57). The largest shear coefficient of any cut is 3.2 pC/N in size, with the field along (x, y, z) = (0.08, 1.00, 0.00), and the shear in the plane normal to the field. The crystal isn't polar, so an equal pressure on all sides gives no polarisation.", "The electrons' and the atoms' parts largely cancel, so e and the figures that follow from it are rough."]}, "run_times": {"this_property": ["r²SCAN+rVV10 finite-difference Γ-point phonons with their ground state (8 atoms, 128 k-points): 5.4 min on 16 vCPUs (AMD EPYC).", "r²SCAN DFPT permittivity and Born charges with their ground state (8 atoms, 128 k-points, 720-point k-mesh for the field's response in a reduced basis): 6.8 min on 16 vCPUs (AMD EPYC).", "r²SCAN+rVV10 single point with Berry-phase polarisation, 3 runs (8 atoms, 6×6×6 k-mesh): 45 to 54 s each on 4 vCPUs (AMD EPYC), summing to 2.5 min.", "r²SCAN+rVV10 single point with Berry-phase polarisation, 2 runs (8 atoms, 6×6×6 k-mesh): 36 to 49 s each on 16 vCPUs (AMD EPYC).", "Together these used 3.8 vCPU-hours."]}}